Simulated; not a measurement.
{"formula": "La2BC", "space_group": "C2/m", "property": "one free layer's structure and bands, and the energy to peel it off the crystal", "method": {"name": "r²SCAN+rVV10", "program": "dft", "known_error": "Layers with moments or a Hubbard U are all but untested against measurement, and in our tests of r²SCAN+rVV10 on others its exfoliation energies lay within the wide scatter of measurements for three crystals and 35% under the one measurement for a fourth, and of gapless layers only graphene has been compared, whose work function it put 0.3 eV too low."}, "notes": ["Those differ slightly, which adds to the error of any difference between the runs, and can by itself fail a check.", "The layer's values leave out spin–orbit coupling.", "r²SCAN can give a metal moments that the real one lacks, so the layer's may be false, and so may the bands that it has with them.", "The layer was relaxed with about 14 Å of vacuum between its images, keeping its symmetry, and wasn't tested for distortions or unstable vibrations. Its cell is converged to about 0.3% by its stress, with any steps made between relaxations in fixed cells.", "The space group and the ground state are the bulk crystal's, as are the sizes of the errors in the later notes, though their warnings about the method hold for the layer too."], "caution": "Some of these results are doubtful; see the notes after them.", "values": {"exfoliation_energy_meV_per_Å2": 65.9, "exfoliation_energy_meV_per_atom": 224, "layer_band_gap_eV": 0.0, "layer_states_at_fermi_level_per_eV_per_atom": 0.67, "layer_work_function_eV": 3.16, "layer_magnetic_order": "ferromagnetic", "layer_net_moment_μB_per_formula_unit": 0.18, "layer_thickness_between_outermost_nuclei_Å": 3.42, "layer_strain_when_freed_percent": {"least": -1.8, "greatest": 0.0}, "layer_spacing_in_the_crystal_Å": 6.97, "shortest_contact_between_layers_Å": 4.47}, "structure": {"free_layer": {"layer_group_in_its_standard_setting": "c2/m11", "cell": {"a": 3.713, "b": 7.436, "gamma": 104.46}, "columns": ["element", "x", "y", "height_Å"], "atoms": [["La", 0.5646, 0.1291, -1.712], ["La", 0.306, 0.612, -1.374], ["La", 0.694, 0.388, 1.374], ["La", 0.4354, 0.8709, 1.712], ["B", 0.9464, 0.8927, -0.284], ["B", 0.0536, 0.1073, 0.284], ["C", 0.1503, 0.3007, -0.329], ["C", 0.8497, 0.6993, 0.329]], "relaxed_in": "r²SCAN+rVV10"}, "bulk_crystal": {"cell": {"a": 13.995, "b": 3.782, "c": 9.581, "beta": 131.56}, "sites": [["La", "4i", 0.0504, 0, 0.3511], ["La", "4i", 0.2821, 0, 0.8677], ["B", "4i", 0.4297, 0, 0.3943], ["C", "4i", 0.3718, 0, 0.1943]], "relaxed_in": "r²SCAN+rVV10", "starting_structure": "a guess, made by putting other elements into another crystal's structure, and relaxing or resizing it with learned potentials"}}, "ground_state": {"method": "r²SCAN+rVV10", "program": "dft", "energy_above_hull_meV_per_atom": 0, "magnetic_order": "none"}, "notes_on_the_results": {"notes": ["Unlike the crystal, the free layer has moments, from a start with parallel spins, which alone was tried.", "The shortest contact between the crystal's layers is La–La, which may be partly a chemical bond, unlike those in the van der Waals crystals of our tests."]}, "run_times": {"this_property": ["r²SCAN+rVV10 single point, 7 runs (8 atoms, 1,200 k-points): 27 to 36 s each on 16 vCPUs (AMD EPYC), summing to 3.8 min.", "r²SCAN+rVV10 single point, 4 runs (8 atoms, 120 k-points, cell with vacuum): from 21 s to 2.7 min (spin-polarised) on 16 vCPUs (AMD EPYC), summing to 5.8 min.", "r²SCAN+rVV10 relaxation in a fixed cell, 8 runs (8 atoms, 120 k-points, spin-polarised, cell with vacuum): from 2.9 min (4 steps) to 9.7 min (7 steps) on 16 vCPUs (AMD EPYC), summing to 39 min.", "r²SCAN+rVV10 single point with band energies (8 atoms, 120 k-points, bands at 125 k-points, spin-polarised, cell with vacuum): 89 s on 16 vCPUs (AMD EPYC).", "Together these used 13 vCPU-hours."]}}